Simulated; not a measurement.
{"formula": "Co3PdGa4", "space_group": "Pmmm", "property": "magnetic moments under pressure", "method": {"name": "r²SCAN, from cells of slightly less and more volume with the shape and atoms relaxed, at 0 K", "program": "dft", "known_error": "In our tests of r²SCAN on three strongly magnetic metals, the net moment's fall with pressure was within 12% of the measured one in two of them, but three times too small in YFe₂, and in 29 crystals whose d ln m/d ln V was 1 or more, another meta-GGA found no magnetic order in half, and typically differed by a factor of two in the rest."}, "notes": ["The remaining notes are on the crystal's structure and ground state.", "r²SCAN puts the magnetic metals Cr, Fe and Co too low in energy beside many of their compounds, so one that has been made can seem unstable, most of all where that element is among its competing phases.", "r²SCAN can give a metal moments that are too large, or that the real one lacks, and can choose the wrong order."], "caution": "The crystal's structure or ground state is in some doubt; see the notes after the results.", "values": {"log_moment_slope_with_log_volume": 1.59, "hydrostatic_bulk_modulus_GPa": 170}, "structure": {"cell": {"a": 2.87, "b": 4.182, "c": 8.347}, "sites": [["Co", "1a", 0, 0, 0], ["Co", "2r", 0, 0.5, 0.2507], ["Pd", "1c", 0, 0, 0.5], ["Ga", "1f", 0.5, 0.5, 0], ["Ga", "1h", 0.5, 0.5, 0.5], ["Ga", "2s", 0.5, 0, 0.2348]], "relaxed_in": "r²SCAN", "starting_structure": "a calculated one from the Alexandria database"}, "ground_state": {"method": "r²SCAN", "program": "dft", "energy_above_hull_meV_per_atom": 55, "magnetic_order": "antiferromagnetic", "kind_of_order_is_decided_in_this_method": false}, "notes_on_the_results": {"notes": ["With 2% less and more volume (steps of 0.02 in ln V), and the shape and atoms relaxed, in the same magnetic order, the pressure changes by +3.56 and −3.22 GPa, which is a bulk modulus of 170 GPa. Each 1% of volume changes a by 0.29%, b by 0.35% and c by 0.36%.", "The integral of the spin density's size, which is 0.46 μB per atom, changes by −3.18% when squeezed and by +3.19% when stretched, so d ln m/d ln V is 1.59.", "The remaining notes are on the crystal's structure and ground state.", "The magnetic order is undecided, since the lowest states are too close to rank with confidence.", "Against the structure on which the magnetic orders were first compared, the lowest one's relaxation strains the crystal by up to 2.8%."]}, "run_times": {"this_property": ["r²SCAN relaxation in a fixed cell, 8 runs (16 atoms, 420 k-points, spin-polarised): from 25 s (1 step) to 50 s (3 steps) on 16 vCPUs (Intel Xeon), summing to 5.6 min."]}}